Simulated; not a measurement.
{"formula": "TiAl3", "space_group": "I4/mmm", "property": "relaxed structure and ground state", "method": {"name": "r²SCAN", "program": "ABINIT 10.8.3", "in_general": "The crystal is relaxed with density functional theory in ABINIT, a plane-wave PAW code, using r²SCAN, a meta-GGA functional, with spin. DFT starts from a learned potential's guess (PET-MAD or PET-OMat) where that lies near the starting structure, and from the starting structure too where the guess goes far. A few collinear magnetic orders are tried wherever a moment survives, and the relaxation keeps the starting symmetry unless such an order lowers it. All this is at 0 K, for perfectly ordered crystals, without zero-point energy, spin–orbit coupling, a Hubbard U or long-range dispersion forces. ABINIT's PAW files are the JTH set, which was made with PBE."}, "structure": {"cell": {"a": 3.826, "c": 8.58}, "sites": [["Ti", "2a", 0, 0, 0], ["Al", "2b", 0, 0, 0.5], ["Al", "4d", 0, 0.5, 0.25]], "relaxed_in": "r²SCAN", "starting_structure": "a calculated one from the Materials Project", "before_relaxation": {"space_group": "I4/mmm", "cell": {"a": 3.822, "c": 8.561}, "sites": [["Ti", "2a", 0, 0, 0], ["Al", "2b", 0, 0, 0.5], ["Al", "4d", 0, 0.5, 0.25]]}}, "values": {"volume_Å3_per_atom": 15.7, "density_g_per_cm3": 3.41, "formation_energy_eV_per_atom": -0.436, "band_gap_eV": 0.0, "magnetic_order": "none"}, "notes_on_the_results": {"notes": ["Relaxed TiAl₃: space group I4/mmm, 4 atoms in the primitive cell, 15.70 Å³ per atom, 3.41 g/cm³", "Neighbours: Ti has 12 Al (4 at 2.71 and 8 at 2.87 Å) [cuboctahedron]. Al1 has 4 Ti at 2.71 Å and 8 Al at 2.87 Å [cuboctahedron]. Al2 has 8 Al (4 at 2.71 and 4 at 2.87 Å) and 4 Ti at 2.87 Å [cuboctahedron]. The shortest Ti–Ti distance is 3.83 Å.", "Formation energy: −0.436 eV per atom, from ω-Ti (space group P6/mmm, lower in r²SCAN than its usual form) and fcc Al (space group Fm-3m).", "Magnetism: no moments survive from a start with parallel spins.", "Band gap (r²SCAN): none, so it is a metal. The density of states at the Fermi level, averaged over about 0.1 eV, is 0.40 per eV per atom."]}, "run_times": {"this_calculation": ["ABINIT, r²SCAN single point (4 atoms, 75 k-points, spin-polarised, light settings): 67 s on 16 vCPUs (AMD EPYC).", "The learned potential PET-OMat, finite-difference Hessian to precondition DFT's relaxation, 2 runs (4 atoms): 8 s each on 4 vCPUs.", "ABINIT, r²SCAN relaxation, 2 runs (4 atoms, 2 steps): 86 s (400 k-points) and 2.6 min (2,025 k-points) on 16 vCPUs (AMD EPYC).", "ABINIT, r²SCAN single point with band energies (4 atoms, 800 k-points, bands at 153 k-points): 89 s on 16 vCPUs (AMD EPYC).", "Together these used 1.8 vCPU-hours."]}}